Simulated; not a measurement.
{"formula": "Ag2O", "space_group": "Pn-3m", "property": "Seebeck coefficient against doping and temperature", "of": {"carriers": "electrons"}, "method": {"name": "Boltzmann equation at a constant relaxation time, on HSE06's bands with spin–orbit coupling, as our own script fitted them to its levels and r²SCAN's", "program": "The DFT code and BoltzTraP2 26.3.1", "known_error": "In our tests on five undoped semimetals at 300 K, it had the wrong sign in two, and missed the measured coefficients by 8 to 79 μV/K, while it gave another, Fe₂VAl, a false gap of about 1 eV. In later tests with the DFT code on ScAs and WSi₂, whose bands overlap by over 1 eV, it had the right signs, and missed their small coefficients by up to 7 μV/K. In our tests on 16 doped crystals with gaps under 1 eV in r²SCAN, it missed 66 measured coefficients by 20 μV/K in the median, and nine in ten by under 70."}, "notes": ["BoltzTraP2 interpolated the bands from 47 k-points that symmetry leaves distinct, and misses further points near the edges by about 1 meV.", "Each mass is that of one parabolic band with as many electrons and the same conductivity or Seebeck coefficient. Those are of the electrons alone, and count the undoped crystal's own among them.", "While one sign of carrier conducts, the coefficient depends on how the relaxation time changes with energy, and not on its length. The second set of values has scattering in proportion to the density of states, which in doped crystals missed measurements by more, nearly always falling short, and sometimes had the wrong sign.", "The highest power factor is sought among the dopings of 10¹⁷ to 10²¹ per cm³ that give the coefficient the carriers' own sign, and leave the Fermi level within 0.5 eV of the gap.", "Doping only moves the Fermi level in the static crystal's bands, which is crude at 10²¹ per cm³. Phonon drag and polarons are left out, and whether the crystal can be so doped or so heated isn't calculated.", "The remaining notes are on the crystal's structure and ground state.", "r²SCAN puts Cu's and Ag's filled d levels too high, so such a compound's gap is typically 0.8 to 1.5 eV too narrow, and can close."], "caution": "Some of these results are doubtful; see the notes after them.", "structure": {"origin_choice": 2, "cell": {"a": 4.757}, "sites": [["Ag", "4b", 0, 0, 0], ["O", "2a", 0.25, 0.25, 0.25]], "relaxed_in": "r²SCAN", "starting_structure": "a measured one from the Crystallography Open Database"}, "values": {"net_doping_per_cm3": [1e+18, 1e+19, 1e+20, 1e+21], "seebeck_coefficient_microvolt_per_K": {"300 K": [-410, -219, -71, null], "600 K": [-500, -304, -129, null], "900 K": [-538, -356, -171, null]}, "seebeck_coefficient_with_scattering_by_density_of_states_microvolt_per_K": {"300 K": [-361, -176, -47, null], "600 K": [-452, -258, -92, null], "900 K": [-498, -308, -129, null]}, "conductivity_over_relaxation_time_1e18_per_ohm_m_s": {"300 K": [0.053, 0.53, 5.1, null], "600 K": [0.052, 0.52, 5.0, null], "900 K": [0.052, 0.51, 5.0, null]}, "undoped_seebeck_coefficient_microvolt_per_K": {"600 K": -305, "900 K": -250}, "undoped_seebeck_coefficient_with_scattering_by_density_of_states_microvolt_per_K": {"600 K": -560, "900 K": -485}, "undoped_conductivity_over_relaxation_time_1e18_per_ohm_m_s": {"600 K": 0.00021, "900 K": 0.011}, "undoped_carriers_of_each_sign_per_cm3": {"600 K": 2700000000000000.0, "900 K": 1.4e+17}, "fermi_level_above_the_conduction_band_bottom_eV": {"300 K": [-0.06, 0.01, 0.14, null], "600 K": [-0.17, -0.05, 0.13, null], "900 K": [-0.3, -0.12, 0.1, null]}, "conductivity_mass_in_electron_masses": {"300 K": [0.53, 0.53, 0.55, null], "600 K": [0.54, 0.54, 0.56, null], "900 K": [0.56, 0.56, 0.57, null]}, "seebeck_mass_in_electron_masses": {"300 K": [0.52, 0.52, 0.53, null], "600 K": [0.53, 0.53, 0.53, null], "900 K": [0.53, 0.53, 0.54, null]}, "highest_power_factor_over_relaxation_time_1e10_W_per_m_K2_s": {"300 K": 3.0, "600 K": 8.4, "900 K": 15}, "doping_at_that_power_factor_per_cm3": {"300 K": 3e+19, "600 K": 9e+19, "900 K": 2e+20}, "seebeck_coefficient_at_that_power_factor_microvolt_per_K": {"300 K": -135, "600 K": -134, "900 K": -134}, "gap_of_these_bands_eV": 0.99}, "ground_state": {"method": "r²SCAN", "program": "dft", "energy_above_hull_meV_per_atom": 0, "magnetic_order": "none"}, "notes_on_the_results": {"notes": ["The bands are r²SCAN's, corrected by a fit to HSE06's own levels at 47 k-points. Near the edges the fit misses a point that is left out of it by about 1 meV, on average.", "The bands have a gap of 0.99 eV, against a gap of 0.10 eV in r²SCAN with spin–orbit coupling. HSE06 was made self-consistent on a thin k-mesh, which can widen a narrow gap by about 0.05 eV.", "Within 0.3 eV of their bottom, the conduction bands have minima at Γ (one valley).", "The undoped crystal's own electrons and holes change the coefficient by 10 μV/K or more up to 10¹⁸ per cm³ at 900 K, and the second set's often at heavier doping and lower temperature too. Those values hang on the gap, and on giving electrons and holes the same relaxation time.", "The undoped values hang on the gap, and the coefficient above all on the assumption that electrons and holes have the same relaxation time. At 600 K they hold only for a perfect crystal, since a real one's defects can outnumber so few carriers. At 300 K the gap is too wide for the sums to give them.", "A null Seebeck coefficient at one doping is where the Fermi level would lie over 0.5 eV beyond the gap, which wasn't calculated."]}, "run_times": {"this_property": ["r²SCAN+SOC single point with band energies, 4 runs (6 atoms, 256 k-points): from 10 s (bands at 8 k-points) to 18 s (bands at 31 k-points) on 4 vCPUs (AMD EPYC), summing to 52 s.", "Gaussian-process model of a hybrid's correction to the bands, 3 runs: 1 to 2 s each on 4 vCPUs (Intel Xeon), summing to 5 s.", "HSE06+SOC single point with band energies, 2 runs (6 atoms, 32 k-points, light settings): 41 s (bands at 13 k-points) and 55 s (bands at 28 k-points) on 16 vCPUs (AMD EPYC).", "BoltzTraP2, band interpolation and Boltzmann transport (6 atoms, 4 bands, 47 irreducible k-points): 4 s on 4 vCPUs (Intel Xeon).", "BoltzTraP2, band interpolation and search for valleys (6 atoms, 4 bands, 47 irreducible k-points): 3 s on 4 vCPUs (Intel Xeon).", "Together these used 30 vCPU-minutes."]}}